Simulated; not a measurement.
{"formula": "ZrRh7", "space_group": "Fm-3m", "property": "electric field gradients and quadrupole couplings", "method": {"name": "r²SCAN", "program": "dft", "known_error": "In our tests on 74 crystals, 83 quadrupole couplings of various elements lay typically 10% from the measured ones, and within 25% four times in five, though small ones can be far off."}, "notes": ["The gradients are for atoms at rest. Vzz is the tensor's principal value of largest size. A site's number counts its element's sites in the structure's order."], "structure": {"cell": {"a": 7.726}, "sites": [["Zr", "4a", 0, 0, 0], ["Rh", "4b", 0.5, 0.5, 0.5], ["Rh", "24d", 0, 0.25, 0.25]], "relaxed_in": "r²SCAN", "starting_structure": "a calculated one from the Alexandria database"}, "values": {"sites": {"Zr": {"Vzz_1e21_V_per_m2": 0.0}, "Rh1": {"Vzz_1e21_V_per_m2": 0.0}, "Rh2": {"Vzz_1e21_V_per_m2": 3.04, "asymmetry": 0.69, "Vzz_axis": "along ⟨110⟩ (towards a neighbouring Zr)"}}}, "ground_state": {"method": "r²SCAN", "program": "dft", "energy_above_hull_meV_per_atom": 4, "magnetic_order": "none"}, "notes_on_the_results": {"notes": ["By Löwdin's projections, Rh2's d orbitals hold 8.23 electrons, and dxy + dx²−y² − (dxz + dyz)/2 − dz² is −0.13, with z along the axis of Vzz. These counts move charge from anions to cations, so they compare only between sites with like neighbours, and to about 0.03 electron. A positive imbalance makes Vzz more positive, but uneven p orbitals, which aren't counted, often outweigh it."]}, "run_times": {"this_property": ["r²SCAN single point with electric field gradients, 2 runs (8 atoms): 13 s (12×12×12 k-mesh) and 20 s (15×15×15 k-mesh) on 4 vCPUs (AMD EPYC).", "r²SCAN single point (8 atoms, 9×9×9 k-mesh): 9 s on 4 vCPUs (AMD EPYC).", "Together these used 2.8 vCPU-minutes."]}}